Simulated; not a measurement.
{"formula": "Pb3Bi2Te6", "space_group": "R-3m", "property": "Bader charges", "method": {"name": "r²SCAN+rVV10, with Bader's analysis of the density", "program": "our DFT code", "known_error": "In our tests on over 100 crystals, our DFT code's and VASP's mean charges of an element differed by 0.01 e in the median, and by about 0.3 e at most, in perchlorates, where our DFT code's match a calculation with all the electrons."}, "notes": ["Sites are numbered by element in the order of the structure's list, and are given only where an element's atoms differ by 0.05 e or more.", "A Bader charge is not an oxidation state: in a salt it's usually smaller, and in an alloy it also counts how the atoms share the space.", "Our own script averages the atoms' charges, and gives any maximum of the density on a bond between two like atoms of a non-metal or metalloid to those atoms.", "The values leave out spin–orbit coupling.", "The remaining notes are on the crystal's structure and ground state.", "Without spin–orbit coupling, the gap in r²SCAN+rVV10 of a compound of Pb, Bi or Po can be far wider than the real one, as it is in PbTe and Bi₂Te₃.", "With spin–orbit coupling a gap in r²SCAN+rVV10 is usually too narrow, so it needn't be nearer the real one than the gap without."], "caution": "The crystal's structure or ground state is in some doubt; see the notes after the results.", "values": {"mean_charges_e": {"Pb": 0.75, "Bi": 0.78, "Te": -0.64}, "charges_of_unlike_sites_e": {"Te1": -0.71, "Te2": -0.44, "Te3": -0.76}, "mean_basin_volumes_Å3": {"Pb": 27.4, "Bi": 27.8, "Te": 40.3}}, "structure": {"cell": {"a": 4.495, "c": 65.111}, "sites": [["Pb", "3a", 0, 0, 0], ["Pb", "6c", 0, 0, 0.2743], ["Bi", "6c", 0, 0, 0.4525], ["Te", "6c", 0, 0, 0.0884], ["Te", "6c", 0, 0, 0.1888], ["Te", "6c", 0, 0, 0.3628]], "relaxed_in": "r²SCAN+rVV10", "starting_structure": "a calculated one, made by putting other elements into a structure from the Materials Project or the Crystallography Open Database and relaxing it with the learned potential PET-OMat"}, "ground_state": {"method": "r²SCAN+rVV10", "program": "our DFT code", "energy_above_hull_meV_per_atom": 4, "magnetic_order": "none"}, "notes_on_the_results": {"notes": ["The remaining notes are on the crystal's structure and ground state.", "Learned potentials relaxed some other structures of this formula and put them higher, and DFT didn't calculate them, so one may still be lower."]}, "run_times": {"this_property": ["Our DFT code, r²SCAN+rVV10 single point with Bader charges (11 atoms, 169 k-points): 73 s on 4 vCPUs (Intel Xeon)."]}}